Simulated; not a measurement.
{"formula": "C9H10AgNO3", "space_group": "P2_1", "property": "relaxed structure and formation energy", "method": {"name": "r²SCAN+rVV10", "program": "dft", "known_error": "On molecular and organic crystals with hydrogen in our tests, none with a Hubbard U, it put 14 formation energies 0.1 eV per atom below their measured enthalpies, and made volumes 5% too small, on average. Its competing phases and elements may have used one too. Put on one zero, their energies agreed within 0.13 meV per atom in nine of ten, but about one magnetic run in fifty ended in another state."}, "notes": ["The hull is built from a list of measured and predicted phases of these elements, in the same method. Most of those were relaxed by a learned potential and then loosely by DFT, which in a few left the potential's cell as it was.", "In our tests the cohesive energies of 22 transition metals missed by 0.4 eV per atom on average, and a compound carries its elements' errors in proportion.", "The formation energy leaves out zero-point energy, which matters with so much hydrogen, and in our tests those of compounds rich in N–H bonds lay 0.06 to 0.19 eV per atom below their measured enthalpies.", "An organic compound can lie far above the hull and still keep, since its bonds change only over high barriers.", "The groups are judged by their atoms' distances, and leave out bonds to metals.", "A label such as C1 counts that element's sites, in the structure's order.", "The formation energy is relative to fcc Ag, graphite, O₂ molecules, N₂ molecules and H₂ molecules.", "Our list of phases has no other structure of this formula, so none was compared.", "r²SCAN+rVV10 puts Cu's and Ag's filled d levels too high, so such a compound's gap is typically 0.6 to 1.1 eV too narrow, and can close."], "values": {"formation_energy_eV_per_atom": -0.293, "energy_above_hull_meV_per_atom": 184, "cohesive_energy_eV_per_atom": 4.85, "band_gap_eV": 3.41, "gap_is_direct": false, "least_direct_gap_eV": 3.63, "density_g_per_cm3": 2.12, "volume_Å3_per_atom": 9.41, "magnetic_order": "none", "covalent_groups_of_non_metals_per_formula_unit": {"C9H10NO3": 1}, "dimensions_of_bonding": 1, "is_polar": true, "nearest_neighbours_Å": {"O–H": 0.98, "N–H": 1.02, "C–H": 1.09, "C–O": 1.25, "C–C": 1.39, "Ag–O": 2.15}, "neighbours": {"Ag": "2 O at 2.15 and 2.86 Å, 1 N at 2.16 Å and 3 C (1 at 2.84, 1 at 2.85 and 1 at 2.91 Å) [1 more C at 3.03 Å]", "C1": "1 H at 1.09 Å, 2 C at 1.39 and 1.40 Å (C–C–C 121°) and 1 Ag at 2.85 Å", "C2, C3 and C5": "1 H at 1.09 Å and 2 C at 1.39 to 1.40 Å (C–C–C 120 to 122°)", "C4": "3 C (2 at 1.40 and 1 at 1.50 Å)", "C6": "1 O at 1.35 Å and 2 C at 1.40 Å", "C7": "2 H at 1.09 Å (107° apart) and 2 C at 1.50 and 1.54 Å (C–C–C 114°)", "C8": "1 H at 1.09 Å, 1 N at 1.47 Å and 2 C at 1.52 and 1.54 Å", "C9": "2 O at 1.25 and 1.27 Å (124° apart) and 1 C at 1.52 Å", "O1": "1 C at 1.27 Å and 1 Ag at 2.15 Å (C–O–Ag 109°)", "O2": "1 H at 0.98 Å and 1 C at 1.35 Å", "O3": "1 C at 1.25 Å and 1 Ag at 2.86 Å (C–O–Ag 76°)", "N": "2 H at 1.02 and 1.03 Å (106° apart), 1 C at 1.47 Å and 1 Ag at 2.16 Å (C–N–Ag 112°)", "H1, H2, H3, H6, H7, H8 and H9": "1 C at 1.09 Å", "H4": "1 N at 1.02 Å", "H5": "1 N at 1.03 Å, facing 1 O at 1.92 Å (N–H···O 164°)", "H10": "1 O at 0.98 Å, facing 1 O at 1.69 Å (O–H···O 176°)"}, "lowest_mixture_of_other_formulas": [{"formula": "C", "share_of_atoms": 0.365}, {"formula": "NH3·H2O", "space_group": "Pbca", "share_of_atoms": 0.292, "formation_energy_eV_per_atom": -0.675}, {"formula": "H2O", "space_group": "R-3", "share_of_atoms": 0.25, "formation_energy_eV_per_atom": -1.067, "structure_is_from": "the Materials Project"}, {"formula": "CH4", "space_group": "I-43m", "share_of_atoms": 0.052, "formation_energy_eV_per_atom": -0.258, "structure_is_from": "the Materials Project"}, {"formula": "Ag", "share_of_atoms": 0.042}], "energy_above_that_mixture_meV_per_atom": 184}, "measured": ["Measured at an unlisted temperature: a = 7.294 Å, b = 7.146 Å, c = 9.274 Å and β = 101.55° (Yousaf et al., Acta Crystallographica E, 2015; COD 2019834). The relaxed volume is 4.6% smaller. In the measured cell, the relaxed fractional coordinates put every atom but H within 0.07 Å of its measured place, and every H within 0.33 Å. A measured place of H is often rough, above all where it was found with X-rays, which hardly see H and put it too near the atom that it is bonded to.", "Measured: volume 9.87 Å³/atom (296 K, diffraction)."], "structure": {"cell": {"a": 7.269, "b": 7.122, "c": 8.883, "beta": 100.73}, "sites": [["Ag", "2a", 0.0484, 0.0006, 0.1224], ["C", "2a", 0.0482, 0.8106, 0.4047], ["C", "2a", 0.0808, 0.4837, 0.2415], ["C", "2a", 0.0921, 0.0711, 0.7686], ["C", "2a", 0.1122, 0.2359, 0.6883], ["C", "2a", 0.2219, 0.7235, 0.4176], ["C", "2a", 0.2392, 0.5596, 0.335], ["C", "2a", 0.3004, 0.3284, 0.7041], ["C", "2a", 0.3576, 0.4417, 0.8531], ["C", "2a", 0.4419, 0.0088, 0.1398], ["O", "2a", 0.3151, 0.8871, 0.0954], ["O", "2a", 0.41, 0.4791, 0.3503], ["O", "2a", 0.4108, 0.1722, 0.1786], ["N", "2a", 0.2272, 0.5984, 0.8589], ["H", "2a", 0.0367, 0.9379, 0.4696], ["H", "2a", 0.0948, 0.3544, 0.1793], ["H", "2a", 0.2146, 0.01, 0.8406], ["H", "2a", 0.2233, 0.6793, 0.7637], ["H", "2a", 0.2772, 0.6843, 0.95], ["H", "2a", 0.303, 0.4231, 0.6077], ["H", "2a", 0.3456, 0.7841, 0.4882], ["H", "2a", 0.3552, 0.3509, 0.952], ["H", "2a", 0.4077, 0.2218, 0.7016], ["H", "2a", 0.4047, 0.3649, 0.2876]], "relaxed_in": "r²SCAN+rVV10", "before_relaxation": {"source": "a measured one from the Crystallography Open Database", "space_group": "P2_1", "cell": {"a": 7.294, "b": 7.146, "c": 9.274, "beta": 101.55}, "sites": [["Ag", "2a", 0.049, 0, 0.1276], ["C", "2a", 0.0515, 0.8072, 0.4028], ["C", "2a", 0.0825, 0.4897, 0.2412], ["C", "2a", 0.088, 0.0789, 0.77], ["C", "2a", 0.1078, 0.2398, 0.6902], ["C", "2a", 0.223, 0.7188, 0.4162], ["C", "2a", 0.2405, 0.5592, 0.335], ["C", "2a", 0.2963, 0.3337, 0.7071], ["C", "2a", 0.3595, 0.4384, 0.8509], ["C", "2a", 0.4406, 0.0098, 0.1419], ["O", "2a", 0.3138, 0.8892, 0.0955], ["O", "2a", 0.4102, 0.4772, 0.3518], ["O", "2a", 0.413, 0.1682, 0.1829], ["N", "2a", 0.2293, 0.594, 0.8634], ["H", "2a", 0.0429, 0.9146, 0.4577], ["H", "2a", 0.0914, 0.3829, 0.1857], ["H", "2a", 0.1925, 0.0298, 0.8327], ["H", "2a", 0.219, 0.6406, 0.781], ["H", "2a", 0.282, 0.6496, 0.945], ["H", "2a", 0.2921, 0.4209, 0.6264], ["H", "2a", 0.3272, 0.7668, 0.48], ["H", "2a", 0.3601, 0.3513, 0.9326], ["H", "2a", 0.3892, 0.2392, 0.6989], ["H", "2a", 0.4074, 0.3961, 0.2889]]}}, "notes_on_the_results": {"notes": ["DFT reaches this structure both by itself and after a learned potential has taken the relaxation's first steps. No distortion of lower symmetry was looked for, except any that an order of spins or orbitals brings, so the crystal may be unstable against one.", "The strongest bonds, judged by their lengths, form chains, and the shortest contact between those is O–H at 1.69 Å. Between atoms other than H it is O–O at 2.67 Å.", "No moments survive from a start with parallel spins.", "The band gap is indirect, from the zone-boundary point k = (0, 0, 0.5) to the zone-boundary point k = (0.5, 0, 0). The least direct gap lies at the zone-boundary point k = (0, 0, 0.5). Here k is in the reciprocal axes of the conventional cell."]}, "run_times": {"relaxation_and_ground_state": ["The learned potential PET-MAD, first guess at the structure, which DFT may not use (48 atoms): 17 s on 4 vCPUs (Intel Xeon).", "r²SCAN+rVV10 single point, 2 runs (48 atoms, 24 k-points, spin-polarised): 19 s each on 16 vCPUs (AMD EPYC).", "r²SCAN+rVV10 relaxation, 3 runs (48 atoms): from 27 s (90 k-points, 2 steps) to 37 s (24 k-points, 14 steps) on 16 vCPUs (AMD EPYC), summing to 93 s.", "r²SCAN+rVV10 single point with band energies, 3 runs (48 atoms, 24 k-points): from 13 s (bands at 9 k-points) to 33 s (bands at 75 k-points) on 16 vCPUs (AMD EPYC), summing to 64 s.", "Together these used 53 vCPU-minutes."]}}